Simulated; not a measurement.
{"formula": "As2Se3", "space_group": "C2/m", "property": "core-level binding energy in X-ray photoemission", "of": {"line": "As 3d5/2"}, "method": {"name": "HSE06 without the valence electrons' spin–orbit coupling, with a core electron taken out of one atom in a supercell of 50 atoms, and the valence electrons relaxed (ΔSCF)", "program": "dft", "known_error": "In our tests without moments, this calculation in HSE06 put 15 measured lines of elements past Ti too low by 0.4 to 2.8 eV, so only differences between one element's crystals should be set against measurements."}, "notes": ["The hole leaves the supercell charged. The DFT code adds 0.11 eV for its periodic images, with the electrons' permittivity of 10.7 to 22.6 that it gives in r²SCAN.", "Counted from the valence band's top, an energy tells as much of that top as of the atom's charge, and a spectrum that is counted from the Fermi level would lie higher.", "The sites of As are numbered as the structure lists them, and a value without a site is the mean over its atoms.", "The energies are the calculation's own, with no measured line to set their scale. In the supercell, the DFT code's search for a lower state of the electrons was off. Satellites, vibrations and surfaces are left out.", "The remaining notes are on the crystal's structure and ground state.", "The measured crystal that matches it was made under high pressure, and may be only metastable at normal pressure.", "A real form can lie above another if it is made at high pressure or temperature. DFT can also misrank two forms, as r²SCAN puts rutile above anatase, and hcp Co above bcc."], "caution": "The crystal's structure or ground state is in some doubt; see the notes after the results.", "structure": {"cell": {"a": 13.679, "b": 3.734, "c": 9.503, "beta": 94.74}, "sites": [["As", "4i", 0.1154, 0, 0.4328], ["As", "4i", 0.2955, 0, 0.8623], ["Se", "4i", 0.1309, 0, 0.9661], ["Se", "4i", 0.2728, 0, 0.3346], ["Se", "4i", 0.4665, 0, 0.7111]], "relaxed_in": "r²SCAN+rVV10", "starting_structure": "a measured one from the Crystallography Open Database"}, "values": {"binding_energy_from_the_valence_band_top_eV": 41.37, "binding_energy_from_the_valence_band_top_by_site_eV": {"As1": 41.38, "As2": 41.36}, "counted_from": "the valence band's top"}, "ground_state": {"method": "r²SCAN+rVV10", "program": "dft", "energy_above_hull_meV_per_atom": 14, "magnetic_order": "none"}, "notes_on_the_results": {"notes": ["The same calculation in plain r²SCAN gives a mean of 42.30 eV. Part of that difference is the core's own, and alike in all of the element's crystals.", "The remaining notes are on the crystal's structure and ground state.", "The crystal lies 14 meV per atom above another structure of this formula, a measured one (COD 9011471) in space group P2_1/c, whose strongest bonds, judged by their lengths, form layers.", "At its size, the gap in r²SCAN+rVV10 is typically 20 to 40% too narrow, by our tests, and can be under half the real one."]}, "run_times": {"this_property": ["HSE06 single point (10 atoms, 40 k-points): 23 s on 16 vCPUs (AMD EPYC).", "r²SCAN DFPT permittivity and Born charges with their ground state (10 atoms, 144 k-points, further k-points of its own for the field's response): 85 s on 16 vCPUs (AMD EPYC).", "pydefect, image-charge correction: 2 s on 4 vCPUs (AMD EPYC).", "HSE06 ΔSCF core-level binding energy from a ground state and a spin-polarised core-hole run, 2 runs (50 atoms, 8 k-points): 45 to 53 min each on 32 vCPUs (Intel Xeon).", "r²SCAN+rVV10 single point (10 atoms, 40 k-points): 8 s on 4 vCPUs (AMD EPYC).", "r²SCAN single point (10 atoms, 40 k-points): 12 s on 4 vCPUs (Intel Xeon).", "r²SCAN ΔSCF core-level binding energy from a ground state and a spin-polarised core-hole run, 2 runs (50 atoms, 8 k-points): 2.2 to 2.5 min each on 16 vCPUs (AMD EPYC).", "Together these used 54 vCPU-hours."]}}